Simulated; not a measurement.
{"formula": "La2Ni2SbP", "space_group": "P-6m2", "property": "plasma frequency and Fermi velocity", "method": {"name": "r²SCAN", "program": "The DFT code and BoltzTraP2 26.3.1", "known_error": "In our tests on 28 metals, its plasma frequencies missed the measured ones by 13% in the median and were mostly too high, most of all in the magnets Fe and FeSn, at 1.7 and 2.6 times the measured."}, "notes": ["BoltzTraP2 interpolated the bands from 150 irreducible k-points. The sums over the Fermi surface are at 300 K, without spin–orbit coupling. The plasma frequency is Drude's, unscreened. All electrons are taken to have one mean free path λ, which isn't calculated. Correlations that make electrons heavier are left out."], "values": {"plasma_frequency_eV": 2.75, "rms_fermi_velocity_1e5_m_per_s": 3.81, "resistivity_times_mean_free_path_1e-16_ohm_m2": 26.8, "lowest_plasma_frequency_eV": 1.58, "highest_plasma_frequency_eV": 3.18, "resistivity_times_mean_free_path_along_best_axis_1e-16_ohm_m2": 21.1, "resistivity_times_mean_free_path_along_worst_axis_1e-16_ohm_m2": 58.0}, "structure": {"cell": {"a": 4.204, "c": 8.474}, "sites": [["La", "2g", 0, 0, 0.2314], ["Ni", "1c", "1/3", "2/3", 0], ["Ni", "1f", "2/3", "1/3", 0.5], ["Sb", "1d", "1/3", "2/3", 0.5], ["P", "1e", "2/3", "1/3", 0]], "relaxed_in": "r²SCAN", "starting_structure": "a calculated one from the Open Quantum Materials Database"}, "ground_state": {"method": "r²SCAN", "program": "dft", "energy_above_hull_meV_per_atom": 77, "magnetic_order": "none"}, "notes_on_the_results": {"notes": ["The plasma frequency is 3.18 eV in the ab plane and 1.58 along c, with a root mean square of 2.75. On their own k-mesh, these sums have 0.43 states per eV and atom at the Fermi level.", "The resistivity times λ is 21.1 × 10⁻¹⁶ Ω m² in the ab plane and 58.0 along c, with a harmonic mean of 26.8."]}, "run_times": {"this_property": ["r²SCAN single point with band energies, 2 runs (6 atoms, 500 k-points): 17 s (bands at 64 k-points) and 21 s (bands at 150 k-points) on 4 vCPUs (AMD EPYC).", "r²SCAN single point with band energies (6 atoms, 500 k-points, bands at 320 k-points): 12 s on 16 vCPUs (AMD EPYC).", "BoltzTraP2, band interpolation and Boltzmann transport, 2 runs (6 atoms, 6 bands): 3 s (64 irreducible k-points) and 3 s (150 irreducible k-points) on 4 vCPUs (AMD EPYC).", "Together these used 6.1 vCPU-minutes."]}}